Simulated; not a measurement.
{"formula": "NdYBr5", "space_group": "P2_1/m", "property": "relaxed structure and formation energy", "method": {"name": "r²SCAN+rVV10", "program": "our DFT code", "known_error": "On compounds with a large volume per atom in our tests, it missed measured formation enthalpies by 0.06 eV per atom and volumes by 1.7% on average. Its competing phases and elements may have used any of our builds. Put on one zero, their energies agreed within 0.13 meV per atom in nine of ten, but about one magnetic run in fifty ended in another state."}, "notes": ["A learned potential took the relaxation's first steps, and DFT finished it. No distortion of lower symmetry was looked for, except any that an order of spins or orbitals brings, so the crystal may be unstable against one.", "The hull is built from a list of measured and predicted phases of these elements, in the same method. Most of those were relaxed by a learned potential and then loosely by DFT, which in a few left the potential's cell as it was.", "A label such as Br1 counts that element's sites, in the structure's order.", "Our list of phases has no other structure of this formula, so none was compared.", "Nd is calculated as trivalent, with its 4f electrons held in the core, so their moment and levels are left out. Its PAW file is pslibrary's, regenerated with an added f projector that was set by agreement with VASP.", "Its gap is called direct or indirect in the zone of the magnetic cell, which is twice as large as the crystal's primitive cell and folds its bands.", "r²SCAN+rVV10 can choose the wrong magnetic order, or give one to a crystal that really has none."], "values": {"formation_energy_eV_per_atom": -2.082, "energy_above_hull_meV_per_atom": 0, "band_gap_eV": 0.57, "gap_is_direct": false, "least_direct_gap_eV": 0.75, "density_g_per_cm3": 5.07, "volume_Å3_per_atom": 29.63, "magnetic_order_without_4f_moments": "antiferromagnetic", "kind_of_order_is_decided_in_this_method": true, "net_moment_without_4f_moments_μB_per_formula_unit": 0.0, "dimensions_of_bonding": 3, "is_polar": false, "nearest_neighbours_Å": {"Y–Br": 2.86, "Nd–Br": 2.98}, "neighbours": {"Nd": "8 Br (7 at 2.98 to 3.10 and 1 at 3.68 Å)", "Y": "7 Br at 2.86 to 3.05 Å", "Br1": "3 Nd (2 at 2.99 and 1 at 3.10 Å)", "Br2": "3 Y (2 at 2.90 and 1 at 3.05 Å)", "Br3": "2 Y at 2.86 Å (91° apart) and 1 Nd at 3.68 Å", "Br4 and Br5": "1 Y at 2.90 to 2.92 Å and 2 Nd at 2.98 to 2.99 Å"}, "lowest_mixture_of_other_formulas": [{"formula": "Nd2Br5", "space_group": "P2_1/m", "share_of_atoms": 0.5, "formation_energy_eV_per_atom": -2.107, "structure_is_by_analogy": true}, {"formula": "Y2Br5", "space_group": "P2_1/m", "share_of_atoms": 0.5, "formation_energy_eV_per_atom": -2.055, "structure_is_by_analogy": true}], "energy_above_that_mixture_meV_per_atom": -1}, "structure": {"cell": {"a": 7.786, "b": 4.065, "c": 13.107, "beta": 89.62}, "sites": [["Nd", "2e", 0.0844, 0.25, 0.1608], ["Y", "2e", 0.58, 0.25, 0.657], ["Br", "2e", 0.1527, 0.25, 0.9279], ["Br", "2e", 0.3127, 0.25, 0.4882], ["Br", "2e", 0.6554, 0.25, 0.2797], ["Br", "2e", 0.6404, 0.25, 0.8766], ["Br", "2e", 0.9514, 0.25, 0.6741]], "relaxed_in": "r²SCAN+rVV10", "before_relaxation": {"source": "a calculated one from the Alexandria database", "space_group": "P2_1/m", "cell": {"a": 8.505, "b": 4.054, "c": 13.684, "beta": 94.28}, "sites": [["Nd", "2e", 0.1017, 0.25, 0.1524], ["Y", "2e", 0.5834, 0.25, 0.6551], ["Br", "2e", 0.1374, 0.25, 0.928], ["Br", "2e", 0.3226, 0.25, 0.4821], ["Br", "2e", 0.6295, 0.25, 0.2913], ["Br", "2e", 0.6464, 0.25, 0.8707], ["Br", "2e", 0.9315, 0.25, 0.6888]]}}, "notes_on_the_results": {"notes": ["Through its 8 Br, Nd shares faces with 2 Nd, edges with 2 Nd and 2 Y, and corners with 2 Y. Through its 7 Br, Y shares edges with 2 Nd and 4 Y, and corners with 2 Nd.", "The crystal's strongest bonds, judged by their lengths, formed layers before its relaxation, and now form a three-dimensional network. A bond that joins them, Nd–Br, has shortened from 4.57 to 3.68 Å.", "The formation energy is relative to double hcp Nd, hcp Y (ferromagnetic in r²SCAN+rVV10, unlike the real metal; the moments lower that metal by about 40 meV per Y atom) and solid Br₂.", "Holding 4f in the core leaves false steps in formation energy from one lanthanide to the next. The energy above the hull mostly cancels these steps. A frozen 4f shell overstates the lanthanides' contraction. In our r²SCAN tests against measured cells, insulators' volumes were typically 2% too large with Pr or Nd and 1 to 2% too small with Dy to Tm, against 0.5% too large with Y, La or Lu. Nd is really divalent in salts such as its diiodide, but is held trivalent here. This crystal's salt-forming anions can't take three electrons from each Nd, so it may really hold Nd²⁺, with another gap, volume and energy, or lie above a mixture that does."]}, "run_times": {"relaxation_and_ground_state": ["The learned potential PET-OMat, first guess at the structure, which DFT may not use (14 atoms): 8 s on 4 vCPUs (Intel Xeon).", "Our DFT code, r²SCAN+rVV10 single point, 2 runs (14 atoms): 12 s (30 k-points, light settings) and 25 s (24 k-points, spin-polarised) on 4 vCPUs (Intel Xeon).", "Our DFT code, r²SCAN+rVV10 single point, 28 runs (spin-polarised): from 4 s (14 atoms, 30 k-points, light settings) to 33 s (28 atoms, 18 k-points, light settings) on 16 vCPUs, summing to 5.2 min.", "Our DFT code, r²SCAN+rVV10 relaxation, 5 runs (spin-polarised): from 7 s (14 atoms, 48 k-points, 2 steps) to 44 s (28 atoms, 60 k-points, 2 steps) on 16 vCPUs, summing to 1.7 min.", "Our DFT code, r²SCAN+rVV10 single point with band energies, 3 runs (28 atoms, 60 k-points, spin-polarised): from 43 s (bands at 14 k-points) to 2.5 min (bands at 86 k-points) on 16 vCPUs (Intel Xeon), summing to 4.5 min.", "Together these used 3.1 vCPU-hours."]}}